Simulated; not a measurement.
{"formula": "Ag2F", "space_group": "P-3m1", "property": "electron–phonon coupling and superconductivity", "method": {"name": "Harmonic phonons and their coupling to the electrons by linear response in r²SCAN, without spin–orbit coupling, and then the isotropic Eliashberg equations, with an assumed μ* of 0.13, the conventional value (arXiv:cond-mat/9604124), which we take at the phonons' root mean square energy", "program": "dft", "known_error": "In our tests on 39 superconductors it gave 0.3 to 5.5 times the measured transition temperature, and typically 1.3 times, on 20 its λ was typically 1.5 times the value inferred from experiment, and a few metals that hardly superconduct, or don't, got transitions of up to 12 K."}, "notes": ["The mesh of phonons stands for a supercell 12 Å wide. The electrons' smearing of 0.4 eV, with which the phonons were calculated, can hide a weak charge-density wave. For the sums over the Fermi surface, the phonons and their coupling were interpolated onto a much denser mesh.", "With an eighth of the points on the mesh for the Fermi surface, λ comes out within 1%. The full mesh's density of states is within 3% of the converged one. The phonons' own mesh wasn't refined. At q = (0, 0, 0.5) and q = (0.5, 0, 0.5) in the reciprocal axes of the cell that is given, where a distortion would double the primitive cell, the phonons are merely interpolated, so an instability there could be missed.", "A transition temperature of zero means that none was found down to 0.1 K."], "structure": {"cell": {"a": 2.995, "c": 5.723}, "sites": [["Ag", "2d", "1/3", "2/3", 0.3068], ["F", "1a", 0, 0, 0]], "relaxed_in": "r²SCAN", "starting_structure": "a measured one from the Crystallography Open Database"}, "values": {"electron_phonon_coupling_lambda": 0.3, "lambda_by_the_element_that_moves": {"Ag": 0.21, "F": 0.09}, "three_lowest_branches_share_of_lambda_percent": 50, "most_strongly_coupled_share_of_the_zone_that_gives_half_of_lambda_percent": 29, "superconducting_temperature_K": 0.0, "superconducting_temperature_at_other_mu_star_K": {"0.10": 0, "0.16": 0}, "superconducting_temperature_anisotropic_K": 0.0, "sommerfeld_coefficient_with_phonon_enhancement_mJ_per_K2_per_mol_of_formula_units": 1.0, "states_of_both_spins_at_fermi_level_per_eV_per_atom": 0.11, "plasma_energy_eV": 4.8, "root_mean_square_fermi_speed_1e6_m_per_s": 1.08, "coupling_weighted_logarithmic_mean_phonon_energy_meV": 13, "coupling_weighted_root_mean_square_phonon_energy_meV": 18, "lambda_times_mean_square_phonon_energy_meV2": 94, "phonon_energy_below_which_half_of_lambda_lies_meV": 11, "highest_phonon_energy_meV": 34}, "measured": ["The measured superconducting critical temperature is 0.066 K (quoted by Yoshida et al., arXiv:0805.3749, 2008).", "The measured Sommerfeld coefficient is 0.62 mJ/K² per mole of formula units (quoted by Yoshida et al., arXiv:0805.3749, 2008).", "A measured coefficient includes the enhancement of the electrons' mass by phonons and by spin fluctuations.", "Measured: Sommerfeld coefficient 0.207 mJ/(K² mol of atoms).", "Measured: superconducting temperature 0.066 K (hexagonal)."], "ground_state": {"method": "r²SCAN", "program": "dft", "energy_above_hull_meV_per_atom": 0, "magnetic_order": "none"}, "run_times": {"this_property": ["r²SCAN single point (3 atoms, 243 k-points): 5 s on 4 vCPUs (AMD EPYC).", "r²SCAN relaxation (3 atoms, 1,029 k-points, 3 steps): 9 s on 4 vCPUs (AMD EPYC).", "r²SCAN relaxation (3 atoms, 5,808 k-points, 4 steps): 9 s on 16 vCPUs (AMD EPYC).", "r²SCAN DFPT electron–phonon coupling with its ground state, Boltzmann resistivity and Eliashberg equations (3 atoms, 972 k-points, 36-point q-mesh, 18,432-point fine k- and q-mesh): 35 min on 16 vCPUs (AMD EPYC).", "Together these used 9.3 vCPU-hours."]}}